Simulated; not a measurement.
{"formula": "Ca2SiB2O7", "space_group": "P-42_1m", "property": "Seebeck coefficient against doping and temperature", "of": {"carriers": "holes"}, "method": {"name": "Boltzmann equation at a constant relaxation time, on r²SCAN's bands with spin–orbit coupling", "program": "The DFT code and BoltzTraP2 26.3.1", "known_error": "In our only tests with gaps over 1 eV in r²SCAN, on three oxides and TiCoSb, whose gaps reach 2.2 eV, it fell short of all 14 measured coefficients, typically by a third."}, "notes": ["BoltzTraP2 interpolated the bands from 83 k-points that symmetry leaves distinct, and misses further points near the edges by about 3 meV.", "Each mass is that of one parabolic band with as many holes and the same conductivity or Seebeck coefficient.", "The values without an axis are for grains of all orientations side by side.", "While one sign of carrier conducts, the coefficient depends on how the relaxation time changes with energy, and not on its length. The second set of values has scattering in proportion to the density of states, which in doped crystals missed measurements by more, nearly always falling short, and sometimes had the wrong sign.", "Doping only moves the Fermi level in the static crystal's bands, which is crude at 10²¹ per cm³. Phonon drag and polarons are left out, and whether the crystal can be so doped or so heated isn't calculated.", "The remaining notes are on the crystal's structure and ground state.", "The gap in r²SCAN is typically 20 to 30% too narrow, by our tests."], "caution": "Some of these results are doubtful; see the notes after them.", "values": {"net_doping_per_cm3": [1e+18, 1e+19, 1e+20, 1e+21], "seebeck_coefficient_microvolt_per_K": {"300 K": [811, 613, 415, 218], "600 K": [865, 667, 469, 270], "900 K": [902, 704, 506, 308]}, "seebeck_coefficient_with_scattering_by_density_of_states_microvolt_per_K": {"300 K": [764, 566, 369, 181], "600 K": [853, 655, 457, 261], "900 K": [908, 710, 512, 316]}, "seebeck_coefficient_by_axis_microvolt_per_K": {"a": {"300 K": [815, 617, 419, 221], "600 K": [854, 656, 457, 257], "900 K": [880, 682, 484, 284]}, "c": {"300 K": [800, 602, 404, 208], "600 K": [896, 697, 499, 304], "900 K": [946, 748, 550, 353]}}, "conductivity_over_relaxation_time_1e18_per_ohm_m_s": {"300 K": [0.0038, 0.038, 0.38, 3.6], "600 K": [0.0024, 0.024, 0.24, 2.3], "900 K": [0.0019, 0.019, 0.19, 1.8]}, "conductivity_over_relaxation_time_by_axis_1e18_per_ohm_m_s": {"a": {"300 K": [0.0042, 0.042, 0.42, 4.0], "600 K": [0.0026, 0.026, 0.26, 2.5], "900 K": [0.0019, 0.019, 0.19, 1.8]}, "c": {"300 K": [0.003, 0.03, 0.3, 2.7], "600 K": [0.002, 0.02, 0.2, 2.0], "900 K": [0.0019, 0.019, 0.19, 1.9]}}, "fermi_level_below_the_valence_band_top_eV": {"300 K": [-0.19, -0.13, -0.07, -0.01], "600 K": [-0.43, -0.31, -0.19, -0.07], "900 K": [-0.69, -0.51, -0.33, -0.15]}, "conductivity_mass_in_electron_masses": {"300 K": [7.4, 7.4, 7.4, 7.9], "600 K": [12, 12, 12, 12], "900 K": [15, 15, 15, 15]}, "seebeck_mass_in_electron_masses": {"300 K": [12, 12, 12, 11], "600 K": [8.9, 8.9, 8.9, 8.6], "900 K": [7.9, 7.9, 7.9, 7.8]}, "highest_power_factor_over_relaxation_time_1e10_W_per_m_K2_s": {"300 K": 17, "600 K": 17, "900 K": 17}, "doping_at_that_power_factor_per_cm3": {"300 K": 1e+21, "600 K": 1e+21, "900 K": 1e+21}, "seebeck_coefficient_at_that_power_factor_microvolt_per_K": {"300 K": 218, "600 K": 270, "900 K": 308}, "gap_of_these_bands_eV": 6.6}, "structure": {"cell": {"a": 7.103, "c": 4.806}, "sites": [["Ca", "4e", 0.1604, 0.6604, 0.4895], ["Si", "2a", 0, 0, 0], ["B", "4e", 0.3671, 0.8671, 0.0381], ["O", "2c", 0, 0.5, 0.8413], ["O", "4e", 0.3559, 0.8559, 0.7513], ["O", "8f", 0.0788, 0.1763, 0.813]], "relaxed_in": "r²SCAN", "starting_structure": "a measured one from the Crystallography Open Database"}, "ground_state": {"method": "r²SCAN", "program": "dft", "energy_above_hull_meV_per_atom": 0, "magnetic_order": "none"}, "notes_on_the_results": {"notes": ["The holes are so heavy that they may hop rather than move in bands, which the calculation assumes.", "The bands have a gap of 6.60 eV, against a gap of 6.61 eV without spin–orbit coupling.", "Within 0.3 eV of their top, the valence bands have maxima at M (one valley, shared by 2 bands), at Z (one valley, 0.01 eV lower), at R (2 valleys, 0.04 eV lower), at Z (one valley, shared by 2 bands, 0.11 eV lower) and further off at other points. Valleys with a barrier of under 15 meV between them count as one.", "The highest power factor is sought among the dopings of 10¹⁷ to 10²¹ per cm³ that give the coefficient the carriers' own sign, and leave the Fermi level within 0.5 eV of the gap. At 300, 600 and 900 K it is still rising at one of those limits."]}, "run_times": {"this_property": ["r²SCAN+SOC single point with band energies, 3 runs (24 atoms, 48 k-points): from 23 s (bands at 19 k-points) to 59 s (bands at 77 k-points) on 16 vCPUs (AMD EPYC), summing to 1.8 min.", "BoltzTraP2, band interpolation and Boltzmann transport (24 atoms, 30 bands, 83 irreducible k-points): 8 s on 4 vCPUs (Intel Xeon).", "BoltzTraP2, band interpolation and search for valleys (24 atoms, 30 bands, 83 irreducible k-points): 3 s on 4 vCPUs (Intel Xeon).", "Together these used 30 vCPU-minutes."]}}